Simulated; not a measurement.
{"formula": "BeZnSi2P4", "space_group": "I-4", "property": "piezoelectric response", "method": {"name": "r²SCAN, from the Berry phases and stresses of strained cells, the Born charges and the vibrations at Γ, at 0 K", "program": "dft", "known_error": "In our tests of r²SCAN on three crystals like wurtzite, d₃₃ was 2 to 20% from the measured one, and a soft crystal's coefficients, or those whose electrons' and atoms' parts largely cancel, can be much further off."}, "notes": ["The coefficients are the independent ones of one domain, in Voigt's notation, with x along a and y in the plane of a and b. e is for a held strain, and d for a free crystal.", "The remaining notes are on the crystal's structure and ground state.", "The gap in r²SCAN is typically 20 to 30% too narrow, by our tests."], "caution": "Some of these results are doubtful; see the notes after them.", "values": {"largest_longitudinal_e_C_per_m2": 0.13, "largest_longitudinal_d_pC_per_N": 0.8, "largest_shear_d_pC_per_N": 1.4, "size_of_hydrostatic_d_pC_per_N": 0.0, "largest_longitudinal_g_mV_m_per_N": 8.2, "largest_thickness_coupling_k2_percent": 0.1, "largest_shear_thickness_coupling_k2_percent": 0.2, "largest_clamped_film_e31f_C_per_m2": 0.11, "largest_harvesting_figure_GPa": 0.1, "e_C_per_m2": {"e14": 0.11, "e15": -0.01, "e31": 0.01, "e36": 0.11}, "d_pC_per_N": {"d14": 1.3, "d15": -0.1, "d31": 0.1, "d36": 1.4}, "elastic_constants_GPa": {"C11": 160, "C12": 61.5, "C13": 65.7, "C33": 164, "C44": 84.3, "C66": 82.2, "C16": 0.8}}, "structure": {"cell": {"a": 5.242, "c": 10.356}, "sites": [["Be", "2a", 0, 0, 0], ["Zn", "2c", 0, 0.5, 0.25], ["Si", "2b", 0, 0, 0.5], ["Si", "2d", 0, 0.5, 0.75], ["P", "8g", 0.2372, 0.2519, 0.8803]], "relaxed_in": "r²SCAN", "starting_structure": "a calculated one from the Open Quantum Materials Database"}, "ground_state": {"method": "r²SCAN", "program": "dft", "energy_above_hull_meV_per_atom": 10, "magnetic_order": "none"}, "notes_on_the_results": {"notes": ["The longitudinal e is largest in size along (x, y, z) = (0.58, 0.58, 0.58), at +0.13 C/m². Of that, +0.74 comes from the electrons with the atoms held, and −0.61 from the atoms' shifts.", "A plate's most nearly longitudinal thickness vibration has a coupling k² of up to 0.1%, with the plate's normal along (x, y, z) = (0.58, 0.58, 0.57). Along it, the static permittivity with the cell held is 10.6, and the stiffness against stretching is 208 GPa. A shear thickness vibration's k² is up to 0.2%, with the normal along (x, y, z) = (0.71, 0.00, 0.70). Its motion is along (x, y, z) = (0.00, 1.00, −0.01), with an e of 0.11 C/m² in size and a stiffness at zero field of 83.2 GPa. The static permittivity along that normal is 10.6.", "In a film that its substrate holds in the plane, the transverse coefficient e₃₁,f, which is the charge on its faces for a stretch in the plane, is up to 0.11 C/m² in size, with the film's normal along c. With that normal, e₃₁,f is −0.11 C/m² for a stretch along (x, y, z) = (−0.67, 0.74, 0.00), against +0.11 for one across that. Of the −0.11, −0.65 comes from the electrons with the atoms held, and +0.54 from the atoms' shifts. The harvesting figure e₃₁,f²/ε is up to 0.1 GPa, with the normal along (x, y, z) = (−0.05, 1.00, 0.03), where the film's relative permittivity is 10.5.", "In size, the largest longitudinal d is 0.8 pC/N, along (x, y, z) = (0.58, 0.58, 0.58). The largest voltage coefficient g of a plate with electrodes on its faces, which is d over the free crystal's permittivity, both along its normal, is 8.2 mV m/N, along (x, y, z) = (0.58, 0.58, 0.57). The largest shear coefficient of any cut is 1.4 pC/N in size, with the field along c, and the shear in the plane normal to the field. The crystal isn't polar, so an equal pressure on all sides gives no polarisation.", "The electrons' and the atoms' parts largely cancel, so e and the figures that follow from it are rough."]}, "run_times": {"this_property": ["r²SCAN DFPT Γ-point phonons, permittivity and Born charges with their ground state (8 atoms, 5×5×5 k-mesh, further k-points of its own for the field's response): 15 s on 16 vCPUs (AMD EPYC).", "r²SCAN single point with Berry-phase polarisation, 3 runs (8 atoms, 7×7×7 k-mesh): 19 to 31 s each on 4 vCPUs (AMD EPYC), summing to 78 s.", "r²SCAN single point with Berry-phase polarisation, 2 runs (8 atoms, 7×7×7 k-mesh): 13 to 16 s each on 16 vCPUs (AMD EPYC).", "Together these used 17 vCPU-minutes."]}}